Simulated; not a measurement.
{"formula": "Ni2Pt6Al", "space_group": "P4_2/mnm", "property": "orbital make-up of the electronic states", "method": {"name": "r²SCAN, with Löwdin's projections of the states", "program": "our DFT code", "known_error": "In our tests on 61 crystals, our DFT code and VASP agreed within 0.05 eV on a centre and 1 point on a share nine times in ten, but another choice of orbitals often changes a share by 10 to 60% of itself, and typically moves a centre by 0.1 eV, or by 0.3 for an early metal's d and 0.7 for a metal's p."}, "notes": ["Our DFT code projects the states on free atoms' orbitals, made orthogonal by Löwdin's method, and our own script averages over energy, so counts and shares are approximate.", "A shell's centre is the mean energy of the middle 80% of its filled states, over all its element's atoms, and its marks are the means around their 10% and 90% points. Its count includes its share of the bonds, so a formally empty shell has one too.", "Energies are from the Fermi level, and states are counted down to −12 eV, or −17 for Al 3p. A shell may have gaps between its marks, so its centre is a mean and needn't be a level. Weight in a distant band can pull a mark far out, and the centre too.", "Densities of states are of both spins, and are converged to about 5%, except beside narrow peaks and in dips. Those at the Fermi level are averaged over about 0.1 eV, so beside a steep edge they take in its tail.", "The rest of the states lies in shells that aren't named, such as most elements' outer s, or in no orbital, as between the atoms. Most metals' empty p shells aren't projected on, so their neighbours' counts and shares take in part of that weight.", "These states are calculated without spin–orbit coupling, which would split Pt 5d.", "The remaining notes are on the crystal's structure and ground state.", "r²SCAN can give a metal moments that are too large, or that the real one lacks, and can choose the wrong order."], "structure": {"cell": {"a": 8.046, "c": 3.907}, "sites": [["Ni", "4f", 0.3212, 0.3212, 0], ["Pt", "4g", 0.3536, 0.6464, 0], ["Pt", "8i", 0.0089, 0.6764, 0], ["Al", "2a", 0, 0, 0]], "relaxed_in": "r²SCAN", "starting_structure": "a calculated one from the Alexandria database"}, "values": {"filled_shells": {"Ni 3d": {"electrons_per_atom": 8.7, "centre_eV": -1.96, "lower_mark_eV": -4.3, "upper_mark_eV": -0.6}, "Pt 5d": {"electrons_per_atom": 9.0, "centre_eV": -3.56, "lower_mark_eV": -6.1, "upper_mark_eV": -1.0}, "Al 3p": {"electrons_per_atom": 2.3, "centre_eV": -4.94, "lower_mark_eV": -7.7, "upper_mark_eV": -1.6}}, "states_at_the_fermi_level_per_eV_per_atom": 0.64, "mean_states_per_eV_per_atom_in_ranges_from_the_fermi_level": {"−1.5 to 0 eV": 1.35, "−0.3 to 0 eV": 0.73, "0 to 0.3 eV": 0.68, "0 to 1.5 eV": 0.47}, "shares_at_the_fermi_level_percent": {"Pt 5d": 55, "Ni 3d": 33, "Al 3p": 2, "the rest": 10}, "states_at_the_fermi_level_per_eV_per_atom_of_its_element": {"Ni 3d": 0.97, "Pt 5d": 0.53, "Al 3p": 0.099}}, "ground_state": {"method": "r²SCAN", "program": "our DFT code", "energy_above_hull_meV_per_atom": 11, "magnetic_order": "ferromagnetic"}, "notes_on_the_results": {"notes": ["Within 1.5 eV of the Fermi level the density of states, per eV and atom and averaged over about 0.1 eV, is highest (2.00) at −1.20 eV. Within 1.5 eV of the Fermi level it is lowest (0.26) at +1.40 eV."]}, "run_times": {"this_property": ["Our DFT code, r²SCAN single point with density of states (18 atoms, 225 k-points, 1,088-point k-mesh for the density of states, spin-polarised): 92 s on 16 vCPUs (AMD EPYC)."]}}